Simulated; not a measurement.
{"formula": "YCrSb3", "space_group": "Pbcm", "property": "electric field gradients and quadrupole couplings", "method": {"name": "r²SCAN", "program": "dft", "known_error": "In our tests on 74 crystals, none a known magnet or with a U, 83 quadrupole couplings lay typically 10% from the measured ones, but small ones can be far off, and in four salts with nearly degenerate d orbitals Fe's Mössbauer splittings were mostly 1.6 to 3 times too large."}, "notes": ["The gradients are for atoms at rest. Vzz is the tensor's principal value of largest size. A coupling is the size of eQVzz/h, for the isotope's tabulated quadrupole moment Q (Stone, IAEA, INDC(NDS)-0833, 2021). A site's number counts its element's sites in the structure's order.", "Spin–orbit coupling is left out, which can move the gradients at and beside Sb. In our tests it moved some heavy elements' by next to nothing, and Bi's in Bi₂Se₃ by over half.", "The remaining notes are on the crystal's structure and ground state.", "r²SCAN puts the magnetic metals Cr, Fe and Co too low in energy beside many of their compounds, so one that has been made can seem unstable, most of all where that element is among its competing phases.", "r²SCAN can give a metal moments that are too large, or that the real one lacks, and can choose the wrong order."], "caution": "Some of these results are doubtful; see the notes after them.", "structure": {"cell": {"a": 12.897, "b": 6.222, "c": 6.071}, "sites": [["Y", "4d", 0.1873, 0.0081, 0.25], ["Cr", "4c", 0.596, 0.25, 0], ["Sb", "4c", 0.9974, 0.25, 0], ["Sb", "4d", 0.27, 0.4976, 0.25], ["Sb", "4d", 0.4328, 0.11, 0.25]], "relaxed_in": "r²SCAN", "starting_structure": "a guess, made by putting other elements into another crystal's structure, and relaxing or resizing it with learned potentials"}, "values": {"sites": {"Y": {"Vzz_1e21_V_per_m2": 2.35, "asymmetry": 0.66}, "Cr": {"Vzz_1e21_V_per_m2": 0.8, "asymmetry": 0.48, "isotope": "53Cr", "quadrupole_coupling_size_MHz": 2.91, "highest_NQR_line_MHz": 1.51}, "Sb1": {"Vzz_1e21_V_per_m2": -33.4, "asymmetry": 0.04, "Vzz_axis": "along a", "isotope": "121Sb", "quadrupole_coupling_size_MHz": 439, "highest_NQR_line_MHz": 132}, "Sb2": {"Vzz_1e21_V_per_m2": 23.8, "asymmetry": 0.1, "isotope": "121Sb", "quadrupole_coupling_size_MHz": 313, "highest_NQR_line_MHz": 93.6}, "Sb3": {"Vzz_1e21_V_per_m2": 17.8, "asymmetry": 0.63, "isotope": "121Sb", "quadrupole_coupling_size_MHz": 233, "highest_NQR_line_MHz": 65.7}}}, "ground_state": {"method": "r²SCAN", "program": "dft", "energy_above_hull_meV_per_atom": 72, "magnetic_order": "antiferromagnetic"}, "notes_on_the_results": {"notes": ["By Löwdin's projections, Sb1's p orbital along the axis of Vzz holds 1.39 electrons, and the two across it 1.02 each on average; Sb2's p orbital along the axis of Vzz holds 1.09 electrons, and the two across it 1.33 each on average; Sb3's p orbital along the axis of Vzz holds 1.03 electrons, and the two across it 1.22 each on average. These counts move charge from anions to cations, so they compare only between sites with like neighbours, and to about 0.03 electron. In our tests such counts followed large changes of a gradient, but not always those of about 10%.", "At Y and Cr, a coarser mesh of k-points may change the gradient by up to a quarter, or by 0.04 × 10²¹ V/m² where it is small.", "The gradients are those of the magnetic state, whose order, uneven filling of the orbitals or slight distortion can give a site a gradient or an asymmetry that the structure's symmetry forbids. Where it makes a site's atoms differ, the largest is given. Vzz runs from +18.9 to +23.8 at Sb2, from −12.6 to +17.8 at Sb3 and from +2.06 to +2.35 at Y. An NQR line leaves out the hyperfine field of that order, which would split it.", "The remaining notes are on the crystal's structure and ground state.", "In its magnetic order, a distortion shifts atoms by up to 0.08 Å, which is averaged out in the structure that is given."]}, "run_times": {"this_property": ["r²SCAN single point with electric field gradients, 2 runs (40 atoms, spin-polarised): 3.6 min (60 k-points) and 5.6 min (112 k-points) on 16 vCPUs (Intel Xeon).", "r²SCAN single point (40 atoms, 96 k-points, spin-polarised): 7.5 min on 16 vCPUs (Intel Xeon).", "Together these used 4.4 vCPU-hours."]}}